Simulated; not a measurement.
{"formula": "Bi2Te2S", "space_group": "R-3m", "property": "point defect", "of": {"defect": "F on Te's site"}, "method": {"name": "HSE06 supercell at one k-point, with the atoms held where r²SCAN+rVV10 left them after a search in PBEsol, and corrected for its size", "program": "VASP 6.6.1, with our DFT code for the band gap and the permittivities, and pydefect 0.10.1 for the correction", "known_error": "Twenty donors' levels were 0.13 eV from measured ones on average, but the eight deeper than 0.1 eV were 0.3 off and the worst 1.2."}, "notes": ["Charges from +1 to −1 were calculated, in a supercell of 50 atoms whose images lie 11.3 Å apart. There, at one mean-value k-point, away from Γ, VASP relaxed eight defect structures with PBEsol, and then, with r²SCAN+rVV10, the best at each charge that the defect held. A relaxation stops, often at its first step in the second functional, once it is predicted to gain under 4 meV more in the first or 8 meV in the second, and that gain is counted. One that runs out of steps may have up to 50 meV left. The size correction (after Kumagai and Oba) uses a static permittivity of 16 to 84 by axis.", "A DX centre isn't ruled out, since the search has missed that deep state of charge −1 in other such donors. Only the nearest neighbours are listed, so longer bonds may be left out.", "A shallow level's depth isn't the hybrid's own, since the model takes its mass and permittivity from the study in r²SCAN.", "The remaining notes are on the crystal's structure and ground state.", "The ground state's two gaps alone don't show whether spin–orbit coupling has inverted the bands.", "Without spin–orbit coupling, the gap in r²SCAN+rVV10 of a compound of Pb, Bi or Po can be far wider than the real one, as it is in PbTe and Bi₂Te₃.", "With spin–orbit coupling a gap in r²SCAN+rVV10 is usually too narrow, unless the bands are inverted, so it needn't be nearer the real one than the gap without."], "caution": "Some of these results are doubtful; see the notes after them.", "structure": {"cell": {"a": 4.256, "c": 30.538}, "sites": [["Bi", "6c", 0, 0, 0.3901], ["Te", "6c", 0, 0, 0.2185], ["S", "3a", 0, 0, 0]], "relaxed_in": "r²SCAN+rVV10", "starting_structure": "a measured one from the Crystallography Open Database"}, "values": {"host_band_gap_eV": 0.78, "stable_charges": [1, 0], "further_charges_may_be_stable": true, "transition_levels": [{"charges": "+1/0", "above_valence_band_eV": 0.78, "below_conduction_band_eV": 0.0, "kind": "shallow donor"}]}, "ground_state": {"method": "r²SCAN+rVV10", "program": "our DFT code", "energy_above_hull_meV_per_atom": 0, "magnetic_order": "none"}, "notes_on_the_results": {"notes": ["VASP then ran HSE06 on two of the defect's structures and on the perfect cell, with the atoms held. Those are the states that were stable in r²SCAN or might become so, and the hybrid hasn't tested any other charge. The valence-band top is the perfect cell's highest level, moved by r²SCAN's step from its k-point to the true top, and the gap of 0.8 eV is HSE06's by our DFT code. These values leave out spin–orbit coupling, which narrows the ground state's gap by 0.41 eV.", "As the Fermi level rises through the gap, the defect's charge goes from +1 to 0. (+1/0) is shallow: no deeper state of its electron was found, and a hydrogen-like model with a calculated band mass of 0.14 free-electron masses binds it by under 0.01 eV. No negative state was found to be stable in the gap.", "Counting from the valence-band top, the study from r²SCAN+rVV10's energies, in the same gap, has (+1/0) shallow, under 0.01 eV from the conduction-band bottom by a hydrogen-like model.", "At a charge of +1, it has 3 Bi at 2.52 to 2.56 Å, where Te had 3 Bi at 3.03 Å, and lies 1.2 Å off the site.", "In HSE06 some of the charge is in a band at a charge of 0, so that state is left out.", "These further numbers aren't settled. A state at a charge of 0 isn't counted, since some of the charge is in a band. If it is counted, then by HSE06's own states, at +1 and 0, (+1/0) lies 0.32 eV inside the conduction band. The energy of so spread an electron depends on the cell. At its one k-point, the perfect crystal's lowest empty level lies 0.51 eV above the conduction-band bottom, and the electron gains up to 0.08 eV by exchange with itself.", "The remaining notes are on the crystal's structure and ground state.", "Learned potentials relaxed some other structures of this formula and put them higher, and DFT didn't calculate them, so one may still be lower."]}, "run_times": {"this_property": ["Our DFT code, r²SCAN single point, 2 runs (5 atoms): 3 s (64 k-points) and 5 s (338 k-points) on 4 vCPUs (AMD EPYC).", "Our DFT code, r²SCAN single point with band energies, 3 runs (5 atoms): from 3 s (169 k-points, bands at 3 k-points) to 6 s (169 k-points, bands at 88 k-points) on 4 vCPUs, summing to 14 s.", "Our DFT code, HSE06 single point with band energies (5 atoms, 100 k-points, bands at 3 k-points): 28 s on 16 vCPUs (AMD EPYC).", "Our DFT code, r²SCAN DFPT Γ-point phonons, permittivity and Born charges with their ground state (5 atoms, 338 k-points, further k-points of its own for the field's response): 2.3 min on 4 vCPUs (Intel Xeon 6975P-C).", "pydefect, finite-size charge corrections, 8 runs: 2 to 3 s each on 4 vCPUs, summing to 18 s.", "Its runs, timed or not, include those on the perfect crystal, and the semilocal search for the defect's structures."]}}